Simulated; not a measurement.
{"formula": "TiW3(PO4)6", "space_group": "P1", "property": "band gap", "method": {"name": "HSE06, without phonons or spin–orbit coupling", "program": "dft", "known_error": "In our one test on a magnet of a 4d or 5d metal HSE06's gap was about 2 eV wider than the measured one, and in 44 magnetic insulators of 3d metals it missed by 0.7 eV on average."}, "notes": ["Those differ slightly, which adds to the error of any difference between the runs, and can by itself fail a check.", "Whether the gap is direct is judged in the zone of the magnetic cell, which is twice as large as the crystal's primitive cell and folds its bands.", "Spin–orbit coupling, which is left out, may change this gap.", "An atomic sphere holds only a third to three quarters of a 4d or 5d ion's spin.", "The remaining notes are on the crystal's structure and ground state.", "The gap in r²SCAN+U may be too narrow, but a U on Mo or W can also open a gap in a crystal that is really a metal.", "The magnetic orders were compared without spin–orbit coupling, which is strong on W, and can change which is lowest.", "r²SCAN+U can choose the wrong magnetic order, or give one to a crystal that really has none.", "With a U, an order of the d orbitals can distort a crystal far more than it really does."], "caution": "Some of these results are doubtful; see the notes after them.", "values": {"band_gap_eV": 1.26, "gap_type": "direct", "least_direct_gap_eV": 1.26, "band_gap_with_spin_orbit_eV": null, "sizes_of_the_largest_moments_within_atomic_spheres_μB": {"W": 0.91}}, "structure": {"cell": {"a": 8.54, "b": 8.574, "c": 8.857, "alpha": 118.51, "beta": 90.44, "gamma": 119.69}, "sites": [["Ti", "1a", 0, 0, 0], ["W", "1a", 0.2128, 0.4219, 0.6447], ["W", "1a", 0.5074, 0.0092, 0.5087], ["W", "1a", 0.7188, 0.4277, 0.151], ["P", "1a", 0.1104, 0.4896, 0.3178], ["P", "1a", 0.3202, 0.2093, 0.8232], ["P", "1a", 0.3946, 0.2199, 0.3257], ["P", "1a", 0.6117, 0.933, 0.832], ["P", "1a", 0.8344, 0.9327, 0.328], ["P", "1a", 0.89, 0.5033, 0.8224], ["O", "1a", 0.0148, 0.1061, 0.4963], ["O", "1a", 0.0511, 0.4642, 0.7788], ["O", "1a", 0.0571, 0.2874, 0.1406], ["O", "1a", 0.102, 0.4579, 0.4744], ["O", "1a", 0.1364, 0.0815, 0.8496], ["O", "1a", 0.2381, 0.1082, 0.1578], ["O", "1a", 0.2975, 0.6806, 0.3525], ["O", "1a", 0.3309, 0.3863, 0.8093], ["O", "1a", 0.3398, 0.0552, 0.6567], ["O", "1a", 0.3646, 0.3676, 0.4957], ["O", "1a", 0.3937, 0.054, 0.3478], ["O", "1a", 0.417, 0.7343, 0.7857], ["O", "1a", 0.4916, 0.3317, 0.9926], ["O", "1a", 0.5854, 0.3718, 0.3185], ["O", "1a", 0.6169, 0.9782, 0.6843], ["O", "1a", 0.644, 0.1241, 0.0131], ["O", "1a", 0.675, 0.9641, 0.3637], ["O", "1a", 0.7129, 0.336, 0.6593], ["O", "1a", 0.7647, 0.8946, 0.8492], ["O", "1a", 0.7731, 0.717, 0.2995], ["O", "1a", 0.8615, 0.4917, 0.9874], ["O", "1a", 0.8728, 0.934, 0.1619], ["O", "1a", 0.9472, 0.5214, 0.297], ["O", "1a", 0.9643, 0.7245, 0.8633]], "relaxed_in": "r²SCAN+U (U = 1.4 eV on Ti and 3 eV on W)", "starting_structure": "a calculated one from the Materials Project"}, "ground_state": {"method": "r²SCAN+U", "program": "dft", "energy_above_hull_meV_per_atom": 5, "band_gap_eV": 1.42, "band_gap_with_spin_orbit_eV": 1.38, "magnetic_order": "antiferromagnetic"}, "notes_on_the_results": {"notes": ["HSE06 can hold up moments and open a false gap in a compound of a 4d or 5d metal that is really a metal, as many ruthenates and molybdates are.", "HSE06 with spin–orbit coupling isn't set up here for magnets. The change that the coupling makes in r²SCAN+U would leave a gap of 1.22 eV, but what it does to this partly filled shell there needn't hold in HSE06.", "The remaining notes are on the crystal's structure and ground state.", "The crystal's relaxation began in space group R3 with 34 atoms in the primitive cell, and didn't keep that symmetry."]}, "run_times": {"this_property": ["HSE06 single point with band energies (68 atoms, 4 k-points, bands at 4 k-points, spin-polarised): 2.3 min on 32 vCPUs (AMD EPYC).", "PBEsol+U single point, 2 runs (68 atoms, 4 k-points, spin-polarised): 18 to 23 s each on 16 vCPUs (AMD EPYC).", "PBEsol+U search for the lowest filling of the orbitals (68 atoms, 4 k-points, spin-polarised, light settings): 2.9 min on 16 vCPUs (AMD EPYC).", "HSE06 single point with band energies (68 atoms, 4 k-points, bands at 4 k-points, spin-polarised): 16 min on 32 vCPUs (AMD EPYC).", "Together these used 10 vCPU-hours."]}}